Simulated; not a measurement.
{"stack_from_the_bottom_up": "W(110) | about 5 Å of melt-quenched TaN | W(110)", "subject": "The electrical resistance and the adhesion of a thin melt-quenched film between two conductors, as at the floor of a via in a chip's wiring.", "series": ["Conductors on both sides of about 5 Å of melt-quenched TaN (what changes is the conductor)", "Films of melt-quenched TaN between two crystals of W(110) (what changes is the film's thickness)"], "method": {"structure": "Plane-wave PAW r²SCAN in our DFT code, at 0 K, with a smooth cutoff centred on 510 eV and no spin–orbit coupling. The slab has 156 atoms and 85 Å², with vacuum beyond it and a dipole correction. Its crystals share one plane lattice, at which each bulk was relaxed along the normal. Each lead's outer planes keep that bulk's spacing, and the upper ones move as one block. The rest was relaxed with 10 k-points in the plane and 0.2 eV of Gaussian smearing, without spin.", "search": "The film's atoms were placed at random and heated to 5250 K between frozen leads, at a chosen density, on the learned potential PET-MAD-XS. It was cooled at once or within up to 7 ps (with every mass set to 40 u), and then briefly warmed to 700 K with the leads and its thickness free. Of 45 such quenches, PET-MAD picked the lowest that kept both leads whole and were nowhere much ordered, or else the least ordered. r²SCAN relaxed 3, which can order one further, and its lowest is given. So they're small samples of a very fast quench, chosen against order, and neither the film's lowest form nor a deposited film.", "resistance": "Landauer transmission at zero bias between two semi-infinite perfect crystals, from plane-wave PAW DFT in our DFT code, in r²SCAN, PBEsol and LAK (the meta-GGA of Lebeda, Aschebrock and Kümmel), all on one structure. The junction's potential comes from a slab of 276 atoms, with about 15 Å or more of each crystal, k-points that span 38 Å or more, a Gaussian smearing of 0.1 eV and no search for lower electronic states. Each crystal's potential comes from a bulk run of its own. The plane waves fade out smoothly around 510 eV in r²SCAN, 480 eV in PBEsol and 570 eV in LAK. The conductance per area, G, is averaged over the electrons' energies at 300 K, with the atoms at rest, and is summed over 62 inequivalent k-points in r²SCAN, on a fixed mesh of 12×10. With G₁ and G₂ the perfect crystals' ballistic conductances, the specific resistance is 1/G − (1/G₁ + 1/G₂)/2, a formula that takes the arriving electrons' directions to be randomised. 1 fΩ m² is 10⁻¹⁵ Ω m².", "adhesion": "The stack is parted at the weakest rigid cut that was found, which may run through the film, along one of its faces or just inside a lead. The rigid work of separation leaves each half's atoms as they were. The potentials ranked 81 partings, and r²SCAN their best. The relaxed work is the same cut's, and is lowered by any energy that the quenched film frees by rearranging, so that cut or another may relax to much less. The whole film is also parted rigidly from each lead, which strips off any of its light atoms that have bonded to that lead, and can leave one with no neighbour. Each half keeps the stack's plane lattice, and for the relaxed work was shaken and relaxed by r²SCAN, with no search for reconstructions. The energies are single points with 20 k-points and 0.15 eV of smearing, extrapolated to none, each with a search for lower electronic states, which tries other magnetic orders in r²SCAN only. PBEsol and RPBE use r²SCAN's structures, scaled evenly to their own mean volume of the two leads."}, "checks_and_errors": {"resistance": "This method missed its lab check. On sharp joins of 27 pairs of elemental metals, the main method differed from the resistances measured in cold, mostly sputtered multilayers by a factor of 1.8 on average, with 16 too high, and several off by over threefold. A magnet counted by a quarter of the sum of its two spins' resistances. Without the 4 pairs that mix most in those samples the mean factor was 1.6. Where two pairs' measurements differ by over 75%, it ordered them rightly 83% of the time. Through a layer of h-BN it was many orders of magnitude under the one measurement, whose transferred sheet may not have been in clean contact. We found no usable measurement for a conducting liner, a residue or a compound's join. As a second code, SIESTA with TBtrans repeated 88 of our smaller junctions in PBEsol, on the same structures and by the same formula. Of those, 53 had a liner or residue, and 81 were drawn at random. It gave no result on 2 more. It hadn't finished 2 more. Our DFT code's whole resistance differed from SIESTA's by a median 1.9%, and by at most 17%.", "adhesion": "Works of adhesion missed our lab check, on 12 similar pairs, nearly all with Cu. Clean cells at 0 K differed from the measurements, most of which were made hot, by 99% of their size on average (10 too high).", "our_tests_of_these_stacks": "In 12 stacks without a quenched film, longer leads with refined k-points moved the resistance by under 4%, but by 9% through graphene, and in eight denser k-points moved the work by under 1%. The other samples show how much the arrangement matters. No wider repeat or slower quench was tried.", "limits": "Each sample is one small periodic patch, whose atoms are at rest. Semilocal functionals can make an oxide or a nitride conduct too well."}, "layers_in_r²SCAN": {"lower W": {"crystal": "bcc", "surface_cells": 12, "principal_strains_in_the_plane_percent": [0.0, 0.0], "strain_along_the_normal_percent": 0.0}, "TaN": {"atoms": {"Ta": 18, "N": 18}, "atoms_per_nm2": 42.2, "range_of_their_heights_A": 4.93}, "upper W": {"crystal": "bcc", "surface_cells": 12, "principal_strains_in_the_plane_percent": [0.0, 0.0], "strain_along_the_normal_percent": 0.0, "least_angle_between_its_closest_rows_and_those_of_the_crystal_below_deg": 0}}, "resistance": {"by_method": {"r²SCAN": {"specific_resistance_fOhm_m2": 3.7, "conductance_per_fOhm_m2": 0.202, "perfect_crystal's_ballistic_conductance_per_fOhm_m2": 0.801, "percent_of_channels_reflected": 74.8, "change_in_the_resistance_on_every_other_k_point_percent": -1.8}, "PBEsol": {"specific_resistance_fOhm_m2": 3.35, "conductance_per_fOhm_m2": 0.2235, "perfect_crystal's_ballistic_conductance_per_fOhm_m2": 0.889, "percent_of_channels_reflected": 74.9, "change_in_the_resistance_on_every_other_k_point_percent": -1.4}, "LAK": {"specific_resistance_fOhm_m2": 4.17, "conductance_per_fOhm_m2": 0.1785, "perfect_crystal's_ballistic_conductance_per_fOhm_m2": 0.7, "percent_of_channels_reflected": 74.5, "change_in_the_resistance_on_every_other_k_point_percent": 1.1}, "PBEsol+SOC": {"no_result": "It ran out of memory."}}, "range_across_methods_as_percent_of_their_mean": 22.0, "what_it_adds_to_a_via_of_10_by_10_nm_in_r²SCAN_ohm": 37.0}, "adhesion": {"the weakest cut": {"rigid_work_of_separation_J_m2": {"r²SCAN": 4.57, "PBEsol": 4.72, "RPBE": 3.65}, "relaxed_work_of_separation_J_m2": {"r²SCAN": 2.95, "PBEsol": 3.2, "RPBE": 2.19}, "where": "The cut leaves 9 Ta + 6 N of the film below it and 12 N + 9 Ta above.", "work_functions_of_the_relaxed_faces_in_r²SCAN_eV": {"lower half": 4.14, "upper half": 4.46}}, "lower W | TaN": {"rigid_work_of_parting_the_whole_film_from_that_lead_J_m2": {"r²SCAN": 5.5, "PBEsol": 5.66, "RPBE": 4.75}}, "TaN | upper W": {"rigid_work_of_parting_the_whole_film_from_that_lead_J_m2": {"r²SCAN": 6.32, "PBEsol": 6.49, "RPBE": 5.38}}}, "other_samples": [{"r²SCAN_energy_over_the_given_form_J_m2": 0.022, "r²SCAN_specific_resistance_fOhm_m2": 2.92, "r²SCAN_rigid_work_of_separation_J_m2": 5.23, "r²SCAN_relaxed_work_of_separation_J_m2": 3.89, "notes": ["The film is disordered, apart from any layering.", "The cut leaves 18 Ta + 17 N of the film below it and 1 N above.", "As the halves relaxed, 2 of the film's 36 atoms moved by over 0.5 Å, and the furthest went 0.9 Å."]}, {"r²SCAN_energy_over_the_given_form_J_m2": 0.213, "r²SCAN_specific_resistance_fOhm_m2": 3.28, "r²SCAN_rigid_work_of_separation_J_m2": 4.71, "r²SCAN_relaxed_work_of_separation_J_m2": 3.64, "notes": ["The film is disordered, apart from any layering.", "The cut leaves 1 N of the film below it and 18 Ta + 17 N above.", "As the halves relaxed, 7 of the film's 36 atoms moved by over 0.5 Å, and the furthest went 1.3 Å."]}], "with_copper_for_comparison": {"Cu(111) | about 5 Å of melt-quenched TaN | Cu(111)": {"specific_resistance_fOhm_m2": {"r²SCAN": 2.07, "PBEsol": 1.98, "LAK": 2.16}, "rigid_work_of_separation_J_m2": {"r²SCAN": 2.69, "PBEsol": 2.87, "RPBE": 1.98}, "notes": ["The cut parts the whole film cleanly from the upper lead."]}}, "bonds_and_charges_in_r²SCAN": {"TaN": {"its_atoms": {"N": {"atoms": 18, "mean_bader_charge_e": -1.66}, "Ta": {"atoms": 18, "mean_bader_charge_e": 1.53}}, "their_neighbours": {"N-N": {"shortest_A": 2.57}, "N-Ta": {"shortest_A": 1.97, "within_2.59_A": {"for_each_atom": 4.0, "mean_A": 2.18}}, "N-W": {"shortest_A": 2.0, "within_2.59_A": {"for_each_atom": 1.1, "mean_A": 2.13}}, "Ta-N": {"shortest_A": 1.97, "within_2.59_A": {"for_each_atom": 4.0, "mean_A": 2.18}}, "Ta-Ta": {"shortest_A": 2.76, "within_3.48_A": {"for_each_atom": 6.7, "mean_A": 3.12}}, "Ta-W": {"shortest_A": 2.66, "within_3.48_A": {"for_each_atom": 3.2, "mean_A": 3.03}}}, "the_leads'_atoms_that_it_touches_beyond_that_range": {"W": {"atoms": 24, "mean_bader_charge_e": 0.09}}}, "the leads' deeper relaxed planes": {"lower W": {"W": {"atoms": 24, "mean_bader_charge_e": 0.01}}, "upper W": {"W": {"atoms": 24, "mean_bader_charge_e": 0.02}}}, "net_bader_charge_e_per_nm2": {"lower W": -0.4, "TaN": -2.8, "upper W": 3.2}}, "notes": ["The film is disordered, apart from any layering: in its most ordered slice of 16 heavy atoms, the strongest Bragg peak off the normal has 0.65 of a lattice's amplitude, against 0.64 for random places.", "Of its 18 N atoms, the lower lead bonds to 3 and the upper to 5. So its formula is only what was put in, and its own metal has less N to itself than in bulk TaN.", "As the halves relaxed, 7 of the film's 36 atoms moved by over 0.5 Å, and the furthest went 1.2 Å.", "r²SCAN found moments of up to 0.3 μB in the rigid upper half, counting the slab's far faces. The other methods' single points lost them, so those moments may be an artefact of r²SCAN."], "structure": {"about": "The relaxed slab. Its first 24 atoms and its next 24 are perfect crystal, which the lower and the upper lead continue.", "cell_A": [[8.9632, 0.0, 0.0], [-4.4816, 9.507, 0.0], [0.0, 0.0, 39.0]], "atoms_A": [["W", 4.482, 3.169, 8.741], ["W", 6.722, 1.584, 8.741], ["W", 0.0, 0.0, 8.741], ["W", -2.241, 7.922, 8.741], ["W", 0.0, 6.338, 8.741], ["W", 2.241, 4.753, 8.741], ["W", 2.241, 1.584, 8.741], ["W", 4.482, 0.0, 8.741], ["W", 2.241, 7.922, 8.741], ["W", 4.482, 6.338, 8.741], ["W", -2.241, 4.753, 8.741], ["W", 0.0, 3.169, 8.741], ["W", 4.482, 1.584, 6.5], ["W", 6.722, 0.0, 6.5], ["W", 4.482, 7.922, 6.5], ["W", -2.241, 6.338, 6.5], ["W", 0.0, 4.753, 6.5], ["W", 2.241, 3.169, 6.5], ["W", 2.241, 0.0, 6.5], ["W", 0.0, 7.922, 6.5], ["W", 2.241, 6.338, 6.5], ["W", 4.482, 4.753, 6.5], ["W", 6.722, 3.169, 6.5], ["W", 0.0, 1.584, 6.5], ["W", 3.173, 6.721, 29.698], ["W", 0.932, 8.306, 29.698], ["W", 3.173, 0.383, 29.698], ["W", 0.932, 1.968, 29.698], ["W", -1.309, 3.552, 29.698], ["W", 5.414, 5.137, 29.698], ["W", -3.549, 8.306, 29.698], ["W", 7.655, 0.383, 29.698], ["W", 5.414, 1.968, 29.698], ["W", 3.173, 3.552, 29.698], ["W", 0.932, 5.137, 29.698], ["W", -1.309, 6.721, 29.698], ["W", 3.173, 5.137, 31.939], ["W", 0.932, 6.721, 31.939], ["W", -1.309, 8.306, 31.939], ["W", 0.932, 0.383, 31.939], ["W", 7.655, 1.968, 31.939], ["W", 5.414, 3.552, 31.939], ["W", 5.414, 6.721, 31.939], ["W", 3.173, 8.306, 31.939], ["W", 5.414, 0.383, 31.939], ["W", 3.173, 1.968, 31.939], ["W", 0.932, 3.552, 31.939], ["W", -1.309, 5.137, 31.939], ["W", 4.522, 7.92, 15.582], ["W", -2.226, 6.327, 15.458], ["W", 0.076, 4.728, 15.352], ["W", 2.236, 3.147, 15.449], ["W", 4.493, 1.53, 15.414], ["W", 6.736, 0.087, 15.506], ["W", 2.19, 6.414, 15.595], ["W", 4.393, 4.727, 15.503], ["W", 6.734, 3.208, 15.458], ["W", -0.012, 1.596, 15.528], ["W", 2.191, 0.003, 15.399], ["W", -0.061, 7.965, 15.376], ["W", 4.471, 6.347, 13.26], ["W", 6.71, 4.737, 13.214], ["W", 0.001, 3.168, 13.207], ["W", 2.219, 1.584, 13.207], ["W", 4.477, 0.006, 13.201], ["W", 2.254, 7.93, 13.25], ["W", 2.262, 4.755, 13.221], ["W", 4.481, 3.163, 13.222], ["W", 6.733, 1.575, 13.212], ["W", 8.948, 0.003, 13.236], ["W", -2.261, 7.92, 13.184], ["W", 0.014, 6.345, 13.216], ["W", 4.483, 4.758, 10.991], ["W", 6.722, 3.17, 10.983], ["W", 0.002, 1.578, 10.983], ["W", 2.237, 0.004, 10.984], ["W", 0.007, 7.924, 10.977], ["W", 2.244, 6.345, 10.998], ["W", 2.244, 3.176, 10.987], ["W", 4.48, 1.587, 10.982], ["W", 6.724, 0.003, 10.992], ["W", 4.473, 7.921, 10.987], ["W", -2.243, 6.341, 10.99], ["W", 0.001, 4.753, 10.983], ["W", 7.628, 2.001, 22.925], ["W", 5.394, 3.552, 22.989], ["W", 3.209, 5.256, 22.989], ["W", 0.859, 6.717, 22.95], ["W", -1.44, 8.332, 22.951], ["W", 0.957, 0.394, 23.136], ["W", 1.012, 3.601, 23.151], ["W", -1.344, 5.086, 22.907], ["W", 5.406, 6.738, 22.919], ["W", 3.233, 8.368, 22.812], ["W", 5.444, 0.329, 22.968], ["W", 3.252, 1.972, 22.851], ["W", 7.644, 0.361, 25.22], ["W", 5.422, 1.965, 25.199], ["W", 3.196, 3.557, 25.22], ["W", 0.911, 5.15, 25.248], ["W", -1.319, 6.724, 25.202], ["W", -3.577, 8.287, 25.22], ["W", 0.946, 1.965, 25.234], ["W", -1.308, 3.558, 25.24], ["W", 5.429, 5.138, 25.215], ["W", 3.154, 6.714, 25.177], ["W", 0.935, 8.306, 25.202], ["W", 3.197, 0.383, 25.213], ["W", 3.169, 8.309, 27.453], ["W", 5.413, 0.392, 27.45], ["W", 3.174, 1.97, 27.449], ["W", 0.935, 3.561, 27.472], ["W", -1.311, 5.142, 27.456], ["W", 5.408, 6.714, 27.453], ["W", 0.933, 0.375, 27.457], ["W", 7.656, 1.969, 27.445], ["W", 5.415, 3.553, 27.449], ["W", 3.174, 5.142, 27.446], ["W", 0.933, 6.737, 27.46], ["W", -1.31, 8.308, 27.441], ["N", -3.245, 7.837, 19.146], ["Ta", 4.305, 6.902, 20.335], ["Ta", 6.923, 3.608, 20.434], ["Ta", -1.684, 8.46, 17.866], ["N", 1.326, 3.255, 18.941], ["Ta", 0.944, 4.732, 20.62], ["Ta", 4.418, 9.328, 18.032], ["N", 0.138, 8.395, 21.724], ["N", -1.551, 4.714, 16.796], ["N", 2.222, 3.216, 21.446], ["Ta", 1.311, 8.639, 17.875], ["N", 4.448, 4.537, 17.566], ["N", -0.726, 4.904, 19.392], ["Ta", 2.312, 1.735, 17.833], ["N", 2.382, 0.401, 21.55], ["N", 5.607, 5.24, 19.89], ["N", 5.433, 2.224, 19.88], ["Ta", 6.948, 0.659, 20.413], ["Ta", 4.057, 3.752, 20.581], ["N", 8.566, 0.46, 21.634], ["N", 4.107, 0.568, 18.169], ["N", 3.001, 8.433, 19.248], ["Ta", 4.102, 0.523, 20.301], ["Ta", -0.44, 3.143, 17.857], ["Ta", 1.081, 1.694, 20.494], ["Ta", 4.938, 2.59, 17.845], ["Ta", 2.464, 4.69, 17.93], ["N", 1.762, 6.606, 17.588], ["Ta", 5.533, 6.166, 17.823], ["Ta", -1.749, 6.514, 20.405], ["N", -0.41, 3.423, 21.685], ["N", -0.261, 7.716, 19.276], ["Ta", -0.241, 6.106, 17.756], ["N", -0.792, 1.857, 19.367], ["N", 2.78, 5.537, 19.983], ["Ta", 1.464, 7.486, 20.428]]}, "run_times": ["r²SCAN relaxation of a bulk crystal, in our DFT code (1 atoms): 4 s on 8 vCPUs (AMD EPYC).", "r²SCAN relaxation of the bulk crystals on their common plane lattice, in our DFT code (1 atoms): 7 s on 16 vCPUs (AMD EPYC).", "melting and quenching of the film with the learned potentials PET-MAD-XS and PET-MAD (156 atoms): 1,348 s on 16 vCPUs (AMD EPYC).", "r²SCAN relaxation of the stack, in our DFT code, 3 runs (156 atoms): 49 to 140 s each on one H100.", "r²SCAN single point, in our DFT code, 15 runs (75 to 156 atoms): 63 to 256 s each on one H100.", "search for the weakest rigid cut with the learned potentials PET-MAD-XS and PET-MAD, 3 runs (156 atoms): 77 to 104 s each on 16 vCPUs (AMD EPYC, Intel Xeon).", "r²SCAN single point, in our DFT code, in which at least one calculation stopped for want of memory, 13 runs: 431 to 1,298 s each on 16 vCPUs (AMD EPYC, AMD EPYC 9755, Intel Xeon).", "r²SCAN relaxation of one of the parted halves, in our DFT code, 6 runs (61 to 95 atoms): 187 to 1,087 s each on 16 vCPUs (AMD EPYC, Intel Xeon).", "PBEsol relaxation of a bulk crystal, in our DFT code (1 atoms): 8 s on 16 vCPUs (AMD EPYC).", "PBEsol single point, in our DFT code, in which at least one calculation stopped for want of memory, 3 runs: 179 to 474 s each on 16 vCPUs (AMD EPYC, Intel Xeon).", "PBEsol single point, in our DFT code, 4 runs (75 to 96 atoms): 910 to 1,687 s each on 32 vCPUs (Intel Xeon).", "RPBE relaxation of a bulk crystal, in our DFT code (1 atoms): 7 s on 16 vCPUs (AMD EPYC).", "RPBE single point, in our DFT code, in which at least one calculation stopped for want of memory, 3 runs: 231 to 493 s each on 16 vCPUs (AMD EPYC, Intel Xeon).", "RPBE single point, in our DFT code, 3 runs (75 to 156 atoms): 38 to 73 s each on one H100.", "PBEsol single point, in our DFT code, 3 runs (75 to 156 atoms): 32 to 73 s each on one H100.", "RPBE single point, in our DFT code, 4 runs (81 to 96 atoms): 538 to 1,836 s each on 32 vCPUs (AMD EPYC, Intel Xeon).", "PBEsol single point, in our DFT code, in which at least one calculation stopped for want of memory: 402 s on 32 vCPUs (AMD EPYC).", "r²SCAN single point, in our DFT code, 7 runs (60 to 61 atoms): 987 to 2,053 s each on 16 vCPUs (AMD EPYC, Intel Xeon).", "PBEsol single point, in our DFT code, 2 runs (60 atoms): 484 to 552 s each on 16 vCPUs (AMD EPYC, Intel Xeon).", "RPBE single point, in our DFT code, 2 runs (60 atoms): 520 to 915 s each on 16 vCPUs (AMD EPYC, Intel Xeon).", "r²SCAN transmission in our DFT code, 3 runs (276 atoms): 189 to 204 s each on one H100.", "PBEsol transmission in our DFT code (276 atoms): 162 s on one H100.", "LAK transmission in our DFT code (276 atoms): 227 s on one H100.", "transmission in our DFT code, with no result as it ran out of memory, 2 runs: 246 to 252 s each on one H100.", "PBEsol+SOC transmission in our DFT code, in which at least one calculation stopped for want of memory, 2 runs: 3 to 11 s each on 32 vCPUs (AMD EPYC, Intel Xeon).", "r²SCAN single point, in our DFT code (95 atoms): 2,281 s on 32 vCPUs (Intel Xeon)."]}